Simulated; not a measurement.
{"series": "SiHCl3* → SiHCl2* + Cl* on TaSi₂(10-12)", "what_changes": "the layer that covers the face", "about": "These values are gathered from the members' own records, and the series may have further members that aren't given here. A pair of members is compared in the methods that have both. The methods disagree on it if two put it in opposite orders, each by more than any stated margin, and it's otherwise too close to tell if one is within that margin. Signs are counted likewise. A percentage is null where the mean size is within the margin. Agreement between methods doesn't show that they're right.", "quantities": [{"quantity": "the top above the free molecule, in eV", "methods_and_checks": ["Plane-wave PAW DFT. rev-vdW-DF2 made the structures and vibrations, from starts that learned potentials proposed, and r²SCAN+rVV10, optB88-vdW and RPBE are single points on those structures. optB88-vdW is close kin to rev-vdW-DF2, so their agreement shows little. RPBE has no dispersion, so it binds large fragments too weakly, to the slab and to each other. A star marks what is adsorbed. Energies are electronic, with no zero-point energy unless they say so. PET-MAD ran with D3 dispersion. A covered cell keeps its whole layer, and no barrier to getting through that is counted. Against 15 barriers of small molecules on Ru, Rh, Ir and NiAl, derived from measurements (three are those of functionals that match molecular beams, one of them RPBE), the mean absolute error was 0.41 eV (46% of the mean size) in rev-vdW-DF2, 0.50 (55%) in r²SCAN+rVV10, 0.35 (39%) in optB88-vdW and 0.16 (18%) in RPBE. On average rev-vdW-DF2 put the 7 from the gas 0.56 eV (77%) too low, the 5 splittings on the surface 0.29 eV (31%) too low and the 3 recombinations 0.28 eV (22%) too high. In rev-vdW-DF2, 29 differences between them of over 0.2 eV (0.87 on average) were 58% off, and 86% had the right sign. So rev-vdW-DF2 missed our pass mark (0.2 eV and 25%, with differences under 50% off and 85% right in sign). RPBE met it. Trends between faces are barely tested. No measured case had a halogen, a precursor or a large ligand, or was on Mo or a silicide. That check is of clean faces. Among spectators only two values were checked, water's binding among O on Ru and CO's barrier to burning among O on Rh (with 0.44 of a layer, against the measured 0.5), and the mean absolute error was 0.18 eV (20% of the mean size) in rev-vdW-DF2, 0.33 (37%) in r²SCAN+rVV10, 0.18 (21%) in optB88-vdW and 0.27 (30%) in RPBE. These are too few for a pass."], "members": [{"member": "none", "r²SCAN+rVV10": 0.13, "optB88-vdW": 0.03, "RPBE": 0.86}, {"member": "I*, 10 in the cell, or 6.5 a nm²", "note": "Its own record lists doubts. ", "rev-vdW-DF2": 2.39, "r²SCAN+rVV10": 2.77, "optB88-vdW": 2.49, "RPBE": 4.05}, {"member": "Br*, 12 in the cell, or 7.9 a nm²", "note": "On the lowest proposed path DFT couldn't converge this step's saddle, so the barrier is only an estimate, which may be too high or too low. Its own record lists doubts. ", "rev-vdW-DF2": 2.13, "r²SCAN+rVV10": 2.35, "optB88-vdW": 2.0, "RPBE": 3.76}, {"member": "Cl*, 12 in the cell, or 7.9 a nm²", "note": "Its own record lists doubts. ", "r²SCAN+rVV10": 1.93, "optB88-vdW": 1.42, "RPBE": 3.12}, {"member": "Si*, 18 in the cell, or 11.8 a nm²", "rev-vdW-DF2": 0.08, "r²SCAN+rVV10": 0.19, "optB88-vdW": -0.02, "RPBE": 1.28}, {"member": "F*, 24 in the cell, or 15.7 a nm²", "note": "Its own record lists doubts. ", "optB88-vdW": 1.56, "RPBE": 3.2}, {"member": "Ta*, 27 in the cell, or 17.7 a nm²", "note": "The saddle's mode hardly changes the reacting Si–Cl distance, so it's mainly another motion, such as a turn, a slide or an approach to the slab. Its own record lists doubts. ", "rev-vdW-DF2": -0.89, "r²SCAN+rVV10": -1.03, "optB88-vdW": -0.95, "RPBE": 0.26}]}]}